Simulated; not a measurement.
{"reaction": "Si(iBu)4 → SiH(iBu)3 + Me2C=CH2", "what": "β-Hydride elimination from iBu in tetraisobutylsilane, in the gas", "ligands": {"iBu": "isobutyl"}, "about": "Each species is calculated as one uncharged molecule in vacuum, in its lowest form found, whatever its form in a real solid, liquid or vapour. Molecules are chosen to fill series, and some have never been made.", "series": ["β-Hydride elimination from iBu in M(iBu)4, in the gas", "β-Hydride elimination from X in SiX4, in the gas", "β-Hydride elimination from iBu in Si(iBu)Z3, in the gas"], "method": {"program": "The DFT code, in Gaussian basis sets, with all electrons and scalar relativity (X2C).", "structures": "Shapes, conformers and spins were searched with the learned potential OrbMol-v2. The lowest few of each spin were then relaxed in PBE0-D3(BJ), which also gave the harmonic vibrations. That used x2c-TZVPPall on C and H, and the energies' basis on other atoms.", "energies": "Single points on those structures, each with a search for lower electronic states, in x2c-TZVPPall (quadruple zeta from K on) with added diffuse functions, and with no counterpoise correction. Open shells are unrestricted, and so is a singlet where that lowers it. Each species has the spin that is lowest in ωB97M-V, which is the main method. ωB97M(2) is a double hybrid.", "thermal_terms": "An ideal gas at 1 bar, of rigid rotors with PBE0-D3(BJ)'s unscaled harmonic vibrations. The entropy of modes under about 100 cm⁻¹ is damped by Grimme's formula. Only one conformer counts, so entropies and free energies of floppy molecules are rough. All the methods share these terms, and the spin–orbit shift.", "charges_and_bond_orders": "Intrinsic charges and spin populations come from the DFT code's own form of intrinsic atomic orbitals, and bond orders are Wiberg–Mayer indices in similar orbitals.", "spin_orbit_coupling": "Only degenerate radicals' first-order lowering is counted, from their PBE0 orbitals, or for a free atom from the DFT code's built-in PBE atom."}, "check_against_measurements": "This kind of step is unchecked, as the check had no such case. On 16 measured enthalpies of reductive elimination (of H2, CH4, SiH4 or a halogen, mostly from groups 13 and 14), ωB97M-V is off by a mean of 11 kJ/mol (3.7%), and passes the marks that were set beforehand.", "check_of_the_search": "Of 139 random reactions that were searched again, with 2.5 times the effort and other random starts, 0 of 263 species and 2 of 32 saddles came out over 4 kJ/mol lower. The largest fall in a barrier was 41 kJ/mol (13%). The reaction enthalpies moved by a mean of 0.1 kJ/mol (0.04%). That leaves out 1 whose repeat hadn't ended.", "products_less_reactants": {"enthalpy_at_298_K_kJ_per_mol": {"ωB97M-V": 111.1, "PBE0-D3(BJ)": 115.8, "r²SCAN-D4": 105.0, "ωB97M(2)": 108.7}, "agreement": "The 4 values agree on its sign. They span 11 kJ/mol, or 10% of ωB97M-V's.", "its_parts_kJ_per_mol": {"ωB97M-V electronic energy": 126.7, "spin–orbit shift": 0.0, "PBE0-D3(BJ) zero-point energy": -17.5, "heating to 298 K": 1.9}, "PBE0-D3(BJ)_entropy_at_298_K_J_per_mol_K": 201, "ωB97M-V_Gibbs_energy_at_1_bar_kJ_per_mol": {"298 K": 51, "500 K": 9, "700 K": -32}, "D3(BJ)_dispersion's_part_of_PBE0's_value_kJ_per_mol": 31.3}, "barrier": {"path": "One step, in the reactant's spin, in which a hydrogen moves from the ligand's β carbon to the centre, through a four-membered ring. No other mechanism was searched, and one may be faster.", "search": "It's the lowest found in 48 tries with the learned potential OrbMol-v2, refined in PBE0-D3(BJ). Only the potential's own saddle, which lies close by, was followed downhill to both sides.", "check_against_measurements": "This reaction counts as unchecked, as the check had too few cases like it. A check on 9 measured activation energies (of β-hydride elimination from alkyls of B, Al and Ga, and of the decay of SiH4, Si2H6 and GeH4) missed its marks, as only 5 gave a saddle in PBE0. With ωB97M-V added for such saddles, 9 of the same cases give one, and ωB97M-V is off by a mean of 10 kJ/mol (6.3%), and most on Si2H6, whose saddle lies under its products. Its changes between like molecules are 83% off, and too few are clear for a verdict.", "from_the_separate_reactants_to_the_saddle_without_tunnelling": {"enthalpy_at_298_K_kJ_per_mol": {"ωB97M-V": 331.7, "PBE0-D3(BJ)": 323.4, "r²SCAN-D4": 313.6, "ωB97M(2)": 334.3}, "agreement": "The 4 values agree on its sign. They span 21 kJ/mol, or 6% of ωB97M-V's.", "its_parts_kJ_per_mol": {"ωB97M-V electronic energy": 347.8, "spin–orbit shift": 0.0, "PBE0-D3(BJ) zero-point energy": -15.3, "heating to 298 K": -0.7}, "PBE0-D3(BJ)_entropy_at_298_K_J_per_mol_K": 6, "ωB97M-V_Gibbs_energy_at_1_bar_kJ_per_mol": {"298 K": 330, "500 K": 327, "700 K": 324}, "D3(BJ)_dispersion's_part_of_PBE0's_value_kJ_per_mol": -3.8}, "saddle_in_PBE0-D3(BJ)": {"imaginary_wavenumber_cm⁻¹": 783, "breaking": [{"bond": "C–H", "length_Å": 1.448, "order": 0.35}, {"bond": "Si–C", "length_Å": 2.274, "order": 0.29}], "forming": [{"bond": "Si–H", "length_Å": 1.617, "order": 0.41}], "moving_hydrogen's_intrinsic_charge_e": -0.08, "centre's_intrinsic_charge_e": 1.15, "atoms_Å": "Si 0.000 0.000 0.000; C -0.935 2.710 1.588; C -0.455 1.315 1.897; C 0.584 1.242 2.985; C -1.388 0.251 1.783; H -0.112 3.405 1.417; H -1.596 2.720 0.722; H -1.512 3.054 2.451; H 0.526 1.283 0.832; H 0.088 1.492 3.928; H 1.405 1.942 2.821; H 0.989 0.235 3.079; H -2.392 0.505 1.469; H -1.308 -0.571 2.482; C -2.773 0.030 -3.268; C -1.469 -0.288 -2.547; C -1.114 -1.758 -2.720; C -1.571 0.083 -1.067; H -3.019 1.091 -3.189; H -2.714 -0.225 -4.329; H -3.601 -0.537 -2.834; H -0.681 0.311 -3.013; H -1.884 -2.390 -2.267; H -0.162 -2.009 -2.247; H -1.041 -2.028 -3.776; H -2.308 -0.568 -0.588; H -1.978 1.097 -0.970; C 3.033 -1.413 1.208; C 1.992 -2.150 0.379; C 2.100 -3.652 0.607; C 0.586 -1.652 0.715; H 2.951 -0.330 1.095; H 2.901 -1.644 2.270; H 4.048 -1.706 0.930; H 2.199 -1.959 -0.679; H 3.104 -4.019 0.381; H 1.391 -4.199 -0.019; H 1.881 -3.900 1.650; H -0.165 -2.362 0.344; H 0.456 -1.658 1.799; C 2.020 2.883 -1.038; C 1.248 1.885 -1.891; C 1.745 1.945 -3.329; C 1.349 0.468 -1.312; H 3.089 2.651 -1.064; H 1.890 3.905 -1.402; H 1.705 2.854 0.007; H 0.194 2.199 -1.895; H 1.176 1.274 -3.976; H 1.669 2.956 -3.740; H 2.795 1.641 -3.380; H 1.265 -0.268 -2.122; H 2.352 0.329 -0.896"}}, "rates": {"method": "Transition-state theory for this one path, with no tunnelling or recrossing. It's capped where the step or its reverse would outrun the collisions of hard spheres 5 Å across. It's the forward rate alone, in the high-pressure limit, so a small molecule at a reactor's pressure can be far slower, and a surface far faster. The rates aren't checked against measurements, and an error of 10 kJ/mol changes one 8-fold at 300 °C. The methods share their entropies, whose error can be tenfold too, and isn't in the spread.", "200 °C": {"log10_of_the_rate_per_s": {"ωB97M-V": -23.2, "PBE0-D3(BJ)": -22.3, "r²SCAN-D4": -21.2, "ωB97M(2)": -23.5}, "spread_across_methods_in_powers_of_ten": 2.3, "in_ωB97M-V": {"set_by": "the saddle", "ΔH_kJ_per_mol": 332, "log10_of_the_prefactor_of_exp(−ΔH/RT)_per_s": 13.5}}, "300 °C": {"log10_of_the_rate_per_s": {"ωB97M-V": -16.6, "PBE0-D3(BJ)": -15.9, "r²SCAN-D4": -15.0, "ωB97M(2)": -16.9}, "spread_across_methods_in_powers_of_ten": 1.9, "in_ωB97M-V": {"set_by": "the saddle", "ΔH_kJ_per_mol": 332, "log10_of_the_prefactor_of_exp(−ΔH/RT)_per_s": 13.6}}, "400 °C": {"log10_of_the_rate_per_s": {"ωB97M-V": -12.0, "PBE0-D3(BJ)": -11.4, "r²SCAN-D4": -10.6, "ωB97M(2)": -12.2}, "spread_across_methods_in_powers_of_ten": 1.6, "in_ωB97M-V": {"set_by": "the saddle", "ΔH_kJ_per_mol": 332, "log10_of_the_prefactor_of_exp(−ΔH/RT)_per_s": 13.7}}}, "species": [{"species": "Si(iBu)4", "name": "tetraisobutylsilane", "formula": "C16H36Si", "spin": "singlet", "starts_relaxed": {"by the learned potential": 60, "by DFT, until clearly higher": 2}, "in_PBE0-D3(BJ)": {"bonds_to_the_centre": [{"ligand": "iBu", "count": 4, "distances_Å": {"Si–C": 1.893}, "bond_order": 0.88, "relaxed_force_constant_N_per_m": 263, "ligand's_intrinsic_charge_e": -0.28}], "angles_degrees": {"C–Si–C": [105, 112]}, "centre's_charge_e": {"intrinsic": 1.09, "Bader": 2.8}, "dipole_moment_D": 0.0, "highest_filled_level_eV": -7.61, "orbital_gap_eV": 7.36, "zero_point_energy_kJ_per_mol": 1285.9, "entropy_at_298_K_J_per_mol_K": 653, "strongest_harmonic_infrared_bands_[cm⁻¹,km/mol]": [[767, 133], [3032, 182], [3060, 120], [3112, 348], [3121, 149]], "atoms_Å": "Si 0.000 0.000 0.000; C 1.705 2.018 2.174; C 0.434 1.304 2.610; C -0.236 2.061 3.748; C -0.539 1.093 1.449; H 2.389 2.149 3.015; H 2.236 1.468 1.395; H 1.473 3.011 1.779; H 0.720 0.318 2.993; H -0.547 3.056 3.416; H 0.441 2.189 4.596; H -1.126 1.537 4.102; H -0.831 2.070 1.042; H -1.468 0.660 1.838; C -2.971 -1.310 -2.794; C -1.567 -1.039 -2.272; C -0.681 -2.258 -2.478; C -1.605 -0.591 -0.811; H -3.607 -0.428 -2.694; H -2.958 -1.600 -3.848; H -3.439 -2.123 -2.230; H -1.147 -0.218 -2.866; H -1.056 -3.109 -1.903; H 0.348 -2.074 -2.163; H -0.658 -2.555 -3.529; H -2.012 -1.404 -0.196; H -2.327 0.229 -0.710; C 1.356 -3.815 1.399; C 0.358 -2.694 1.146; C -0.426 -2.387 2.413; C 1.059 -1.456 0.585; H 1.896 -4.077 0.486; H 2.096 -3.510 2.145; H 0.861 -4.716 1.769; H -0.354 -3.049 0.392; H -0.927 -3.281 2.791; H -1.188 -1.624 2.248; H 0.240 -2.025 3.201; H 1.770 -1.076 1.331; H 1.678 -1.755 -0.269; C 1.851 3.064 -2.353; C 0.775 2.429 -1.483; C -0.598 2.627 -2.109; C 1.085 0.954 -1.223; H 1.891 2.576 -3.331; H 1.656 4.127 -2.518; H 2.837 2.969 -1.894; H 0.780 2.949 -0.519; H -1.396 2.229 -1.479; H -0.803 3.687 -2.276; H -0.657 2.122 -3.077; H 1.074 0.410 -2.177; H 2.116 0.867 -0.860"}}, {"species": "SiH(iBu)3", "name": "triisobutylsilane", "formula": "C12H28Si", "spin": "singlet", "starts_relaxed": {"by the learned potential": 64, "by DFT, until clearly higher": 2}, "in_PBE0-D3(BJ)": {"bonds_to_the_centre": [{"ligand": "H", "count": 1, "distances_Å": {"Si–H": 1.493}, "bond_order": 0.91, "relaxed_force_constant_N_per_m": 269, "ligand's_intrinsic_charge_e": -0.16}, {"ligand": "iBu", "count": 3, "distances_Å": {"Si–C": 1.883}, "bond_order": 0.9, "relaxed_force_constant_N_per_m": 272, "ligand's_intrinsic_charge_e": -0.26}], "angles_degrees": {"C–Si–C": [109], "C–Si–H": [109, 110]}, "centre's_charge_e": {"intrinsic": 0.95, "Bader": 2.78}, "dipole_moment_D": 0.65, "highest_filled_level_eV": -7.8, "orbital_gap_eV": 7.57, "zero_point_energy_kJ_per_mol": 985.1, "entropy_at_298_K_J_per_mol_K": 564, "strongest_harmonic_infrared_bands_[cm⁻¹,km/mol]": [[864, 213], [2171, 101], [3034, 162], [3109, 185], [3117, 210]], "atoms_Å": "Si 0.000 0.000 0.000; H -0.220 1.427 -0.380; C -3.231 -0.989 2.592; C -2.542 -0.525 1.316; C -3.144 0.785 0.829; C -1.029 -0.411 1.522; H -2.829 -1.944 2.935; H -3.083 -0.259 3.393; H -4.307 -1.108 2.444; H -2.722 -1.285 0.545; H -2.711 1.106 -0.121; H -2.965 1.583 1.556; H -4.224 0.695 0.692; H -0.645 -1.358 1.921; H -0.826 0.339 2.297; C -0.062 -2.165 -3.666; C 0.400 -1.127 -2.653; C 0.490 0.248 -3.299; C -0.515 -1.117 -1.426; H 0.606 -2.206 -4.530; H -0.102 -3.163 -3.223; H -1.065 -1.924 -4.031; H 1.407 -1.410 -2.322; H -0.499 0.585 -3.623; H 0.881 0.999 -2.610; H 1.139 0.228 -4.178; H -1.532 -0.844 -1.736; H -0.593 -2.134 -1.022; C 2.211 1.846 1.701; C 2.347 0.330 1.688; C 3.792 -0.078 1.935; C 1.823 -0.274 0.383; H 2.594 2.268 2.633; H 2.778 2.289 0.877; H 1.172 2.165 1.591; H 1.743 -0.068 2.513; H 3.899 -1.165 1.959; H 4.438 0.301 1.138; H 4.165 0.319 2.882; H 1.987 -1.359 0.394; H 2.419 0.106 -0.456"}}, {"species": "Me2C=CH2", "name": "isobutene", "formula": "C4H8", "smiles": "C=C(C)C", "spin": "singlet"}], "run_times": ["search over shapes, conformers and spins, with the learned potential OrbMol-v2, 3 runs (12 to 53 atoms): 18 to 532 s each on 4 vCPUs (AMD EPYC, Intel Xeon).", "PBE0-D3(BJ) relaxations and vibrations, in the DFT code (53 atoms): 386 s on 32 vCPUs (AMD EPYC).", "single points in four functionals, with PBE0's charges and bond orders, in the DFT code, 2 runs (53 atoms): 238 to 334 s each on 32 vCPUs (AMD EPYC).", "PBE0-D3(BJ) relaxations and vibrations, in the DFT code (41 atoms): 204 s on 16 vCPUs (AMD EPYC).", "single points in four functionals, with PBE0's charges and bond orders, in the DFT code (41 atoms): 216 s on 16 vCPUs (AMD EPYC).", "PBE0-D3(BJ) relaxations and vibrations, in the DFT code (12 atoms): 16 s on 4 vCPUs (AMD EPYC).", "single points in four functionals, with PBE0's charges and bond orders, in the DFT code (12 atoms): 53 s on 4 vCPUs (AMD EPYC).", "search for the saddle point, with the learned potential OrbMol-v2 (53 atoms): 4,934 s on 4 vCPUs (AMD EPYC).", "PBE0-D3(BJ) saddle search and vibrations, in the DFT code (53 atoms): 313 s on 32 vCPUs (AMD EPYC)."]}